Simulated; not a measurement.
{"material": "amorphous Hf₀.₉Dy₀.₁O₁.₉₅ on InP", "family": "amorphous insulators on silicon, germanium and other cubic channels", "design": {"channel": "InP", "host": "Hf", "guest": "Dy", "share": 0.1, "nitrogen": 0}, "what": "one cell of amorphous Hf₀.₉Dy₀.₁O₁.₉₅", "formula": "Dy4Hf31O68", "method": "Quenched from the melt with the learned potential PET-MAD, which also gave the vibrations, and relaxed with its cell in r²SCAN (our DFT code). The gap with vibrations is from one snapshot, so its difference from the gap at rest is noisy. A gap is at Γ. It passes over one filled level for every 20 anions, and up to as many empty ones that are spread over fewer than ten atoms. The optical permittivity is from r²SCAN in VASP.", "check_against_measurements": {"summary": "This method failed its check, against internal photoemission from one group on 12 channels and photoemission from seven groups on silicon. Between channels, a change in the insulator's conduction edge over the channel's valence edge was 0.68 eV off (root mean square), where 0.5 was allowed and predicting no change gives 0.70. A change of insulator was 0.69 eV off for electrons, against 0.64, and 0.87 for holes, against 0.92. Without silica, both were about twice as far off as predicting no change. Against internal photoemission, the conduction edges of insulators other than silica lay 0.5 eV too low on silicon, on average, and 0.5 eV too high on germanium. Barriers for holes were 0.7 eV too high on average, and Al₂O₃'s and HfO₂'s on silicon 0.9 to 2.3 eV too high. Nine of the alloy channels weren't compared, SiGe among them. The channel's gap, which the barrier for electrons subtracts, is unchecked, as are the density, the permittivity and the bonds.", "properties": {}}, "known_limit": "Where our DFT code holds a lanthanide's 4f shell in the core, it uses pslibrary's PAW files with an added f projector. That projector was set by agreement with VASP, so a repeat in VASP isn't wholly independent.", "caveats": ["The learned potential treated Dy as Y. DFT has Dy with its 4f shell in the core, so the edges leave out any 4f levels.", "By our own rule, a cell is partly crystallised if its cations' strongest Bragg peak is over half a perfect crystal's. Glassy ones have 0.15 to 0.4 of it, and some lie between.", "The hybrid's gaps of these glasses can miss those of real films by about 2 eV either way. Silica's is 9.9 eV against a measured 8.9 (Afanas'ev and Stesmans, 2000)."], "quench_ps": 14.1, "partly_crystallised": false, "density_g_cm3": 9.304, "optical_permittivity_zz": 4.293, "gap_ev": {"r2scan": 4.726, "hse06": 5.84, "dielectric_dependent_pbe0": 6.44, "dielectric_dependent_pbe0_with_vibrations": 6.195}, "cations": {"Dy": {"anions_around": 7.75, "median_bond_angstrom": 2.352}, "Hf": {"anions_around": 6.581, "median_bond_angstrom": 2.11}}, "largest_force_left_ev_angstrom": 0.049, "structure_from_learned_potential": {"lattice_angstrom": [[10.93, 0.0, 0.0], [0.0, 10.93, 0.0], [0.0, 0.0, 10.93]], "sites_fractional": [["O", 0.6849, 0.2451, 0.0437], ["Hf", 0.509, 0.985, 0.1967], ["Hf", 0.3762, 0.0831, 0.7783], ["O", 0.6652, 0.674, 0.5358], ["Hf", 0.4927, 0.2508, 0.4854], ["O", 0.1197, 0.5605, 0.0652], ["O", 0.9942, 0.4691, 0.2816], ["Hf", 0.9791, 0.4583, 0.9642], ["O", 0.8322, 0.4846, 0.4627], ["O", 0.6785, 0.0595, 0.2466], ["Hf", 0.7569, 0.0775, 0.0652], ["O", 0.2552, 0.077, 0.4338], ["O", 0.8597, 0.7467, 0.6544], ["O", 0.1832, 0.7589, 0.8846], ["Hf", 0.9815, 0.8251, 0.5025], ["Hf", 0.8875, 0.0226, 0.7373], ["O", 0.7002, 0.3861, 0.6385], ["O", 0.4649, 0.0894, 0.3629], ["Hf", 0.731, 0.0164, 0.422], ["O", 0.3731, 0.5117, 0.0658], ["O", 0.3298, 0.4367, 0.8292], ["Hf", 0.8243, 0.5696, 0.2727], ["O", 0.0192, 0.3255, 0.0869], ["O", 0.8128, 0.0942, 0.8902], ["O", 0.3647, 0.8032, 0.4758], ["O", 0.557, 0.3758, 0.3708], ["O", 0.8347, 0.8725, 0.4013], ["O", 0.4108, 0.6547, 0.8229], ["O", 0.7899, 0.318, 0.3031], ["O", 0.8614, 0.1972, 0.6702], ["Hf", 0.4956, 0.6265, 0.1554], ["Hf", 0.8203, 0.7904, 0.9693], ["Hf", 0.2679, 0.59, 0.9396], ["O", 0.5915, 0.9574, 0.035], ["O", 0.5146, 0.1715, 0.8551], ["O", 0.3743, 0.9455, 0.9048], ["O", 0.3879, 0.7487, 0.0426], ["Hf", 0.0186, 0.6958, 0.7733], ["O", 0.9458, 0.8605, 0.8498], ["Hf", 0.1841, 0.3506, 0.7363], ["O", 0.9184, 0.696, 0.1799], ["O", 0.6529, 0.6312, 0.284], ["O", 0.5104, 0.8143, 0.2525], ["O", 0.1123, 0.5342, 0.8349], ["O", 0.822, 0.4056, 0.8738], ["Hf", 0.1231, 0.1978, 0.9983], ["Dy", 0.3096, 0.7607, 0.6692], ["O", 0.188, 0.5602, 0.3726], ["O", 0.6547, 0.6017, 0.7679], ["Hf", 0.814, 0.2891, 0.5105], ["Hf", 0.5266, 0.7179, 0.4183], ["O", 0.1132, 0.0163, 0.0252], ["Hf", 0.3363, 0.4848, 0.4532], ["Hf", 0.3918, 0.9797, 0.505], ["O", 0.017, 0.9882, 0.6148], ["Hf", 0.0899, 0.6393, 0.2264], ["O", 0.263, 0.2032, 0.862], ["O", 0.3277, 0.0013, 0.1628], ["Hf", 0.6269, 0.3139, 0.2125], ["Hf", 0.0374, 0.4995, 0.4801], ["O", 0.5851, 0.8976, 0.4858], ["O", 0.4625, 0.1152, 0.6156], ["O", 0.006, 0.3111, 0.4597], ["O", 0.4316, 0.6045, 0.5719], ["Hf", 0.6997, 0.5148, 0.9585], ["Hf", 0.5205, 0.8214, 0.9092], ["O", 0.7547, 0.9811, 0.625], ["O", 0.112, 0.7407, 0.6236], ["Dy", 0.4276, 0.3095, 0.9886], ["O", 0.3292, 0.3105, 0.3857], ["Hf", 0.2428, 0.8821, 0.0281], ["Hf", 0.0827, 0.1161, 0.4902], ["O", 0.4285, 0.3741, 0.6062], ["Dy", 0.7038, 0.2538, 0.8118], ["Hf", 0.9656, 0.279, 0.2592], ["Hf", 0.6729, 0.8203, 0.6535], ["O", 0.8463, 0.9124, 0.0945], ["O", 0.4194, 0.5936, 0.3207], ["O", 0.1083, 0.1591, 0.2837], ["O", 0.4754, 0.212, 0.1692], ["Hf", 0.7803, 0.5561, 0.6301], ["O", 0.0538, 0.3095, 0.8622], ["O", 0.1937, 0.4635, 0.5839], ["Hf", 0.302, 0.1689, 0.2668], ["O", 0.9794, 0.6661, 0.4044], ["O", 0.1484, 0.8048, 0.1669], ["O", 0.2561, 0.2538, 0.1015], ["O", 0.5704, 0.4102, 0.872], ["Dy", 0.0066, 0.961, 0.2116], ["O", 0.8902, 0.1225, 0.4208], ["O", 0.8873, 0.6282, 0.9091], ["O", 0.5046, 0.8475, 0.723], ["O", 0.2924, 0.9584, 0.6613], ["O", 0.5885, 0.4623, 0.1111], ["O", 0.7005, 0.8492, 0.8436], ["O", 0.9618, 0.5351, 0.6551], ["Hf", 0.4875, 0.5056, 0.7307], ["O", 0.9079, 0.1325, 0.1521], ["O", 0.6363, 0.6906, 0.0133], ["O", 0.0743, 0.9331, 0.3955], ["O", 0.163, 0.2087, 0.6301], ["O", 0.825, 0.4916, 0.0995], ["O", 0.666, 0.1823, 0.4899]]}, "structure_after_r2scan": {"lattice_angstrom": [[11.028, 0.011, -0.035], [0.011, 10.947, 0.12], [-0.035, 0.12, 10.752]], "sites_fractional": [["O", 0.6872, 0.2445, 0.0358], ["Hf", 0.5081, 0.9878, 0.1965], ["Hf", 0.3676, 0.0896, 0.7764], ["O", 0.6678, 0.6713, 0.5373], ["Hf", 0.4965, 0.2531, 0.4871], ["O", 0.1164, 0.5604, 0.0639], ["O", 0.9895, 0.4702, 0.2826], ["Hf", 0.9752, 0.4555, 0.9588], ["O", 0.834, 0.4873, 0.4639], ["O", 0.6754, 0.0708, 0.2461], ["Hf", 0.7583, 0.0752, 0.0661], ["O", 0.2602, 0.0802, 0.4382], ["O", 0.8624, 0.746, 0.6543], ["O", 0.1824, 0.7601, 0.8866], ["Hf", 0.9826, 0.8265, 0.504], ["Hf", 0.8851, 0.0156, 0.7422], ["O", 0.6975, 0.3836, 0.6342], ["O", 0.4665, 0.0922, 0.3634], ["Hf", 0.7366, 0.0168, 0.4224], ["O", 0.3743, 0.5094, 0.0663], ["O", 0.3275, 0.439, 0.8279], ["Hf", 0.8126, 0.549, 0.2652], ["O", 0.0203, 0.3272, 0.089], ["O", 0.8107, 0.0936, 0.8898], ["O", 0.369, 0.8067, 0.4738], ["O", 0.5603, 0.3719, 0.364], ["O", 0.8499, 0.8856, 0.3824], ["O", 0.4084, 0.6554, 0.8233], ["O", 0.791, 0.3288, 0.2985], ["O", 0.8573, 0.1933, 0.672], ["Hf", 0.4969, 0.6225, 0.1545], ["Hf", 0.8218, 0.7827, 0.9833], ["Hf", 0.2661, 0.5903, 0.9416], ["O", 0.5914, 0.9608, 0.0343], ["O", 0.5069, 0.1742, 0.8536], ["O", 0.3723, 0.9479, 0.9041], ["O", 0.3861, 0.7484, 0.0448], ["Hf", 0.0197, 0.6987, 0.7784], ["O", 0.9443, 0.8577, 0.8579], ["Hf", 0.1833, 0.3535, 0.7384], ["O", 0.9032, 0.6842, 0.1701], ["O", 0.6502, 0.6265, 0.2855], ["O", 0.5147, 0.8151, 0.2494], ["O", 0.1128, 0.5343, 0.8341], ["O", 0.8179, 0.4125, 0.858], ["Hf", 0.1221, 0.1998, 0.0022], ["Dy", 0.3081, 0.7616, 0.6677], ["O", 0.1858, 0.5556, 0.3644], ["O", 0.6521, 0.6044, 0.7668], ["Hf", 0.815, 0.288, 0.513], ["Hf", 0.5287, 0.7178, 0.4181], ["O", 0.1142, 0.0189, 0.0263], ["Hf", 0.3333, 0.4853, 0.4498], ["Hf", 0.3985, 0.9805, 0.5069], ["O", 0.0178, 0.9916, 0.6228], ["Hf", 0.0786, 0.6392, 0.2232], ["O", 0.2616, 0.2093, 0.8691], ["O", 0.3275, 0.9994, 0.1661], ["Hf", 0.6271, 0.302, 0.209], ["Hf", 0.0368, 0.5021, 0.4798], ["O", 0.5916, 0.8955, 0.4825], ["O", 0.4671, 0.1146, 0.6181], ["O", 0.008, 0.3117, 0.4653], ["O", 0.4293, 0.6059, 0.5693], ["Hf", 0.696, 0.5127, 0.9534], ["Hf", 0.5203, 0.8258, 0.9109], ["O", 0.7607, 0.9727, 0.6203], ["O", 0.1121, 0.7435, 0.6259], ["Dy", 0.4223, 0.3091, 0.9858], ["O", 0.3337, 0.3125, 0.3837], ["Hf", 0.2414, 0.8832, 0.0317], ["Hf", 0.0895, 0.1157, 0.4961], ["O", 0.4299, 0.3758, 0.6054], ["Dy", 0.6992, 0.2519, 0.8118], ["Hf", 0.9657, 0.2781, 0.2631], ["Hf", 0.674, 0.814, 0.6579], ["O", 0.8481, 0.9133, 0.0985], ["O", 0.4193, 0.5955, 0.3208], ["O", 0.1095, 0.1596, 0.2859], ["O", 0.4738, 0.2059, 0.1628], ["Hf", 0.7828, 0.5503, 0.6356], ["O", 0.0495, 0.3085, 0.8597], ["O", 0.1937, 0.4652, 0.5832], ["Hf", 0.3031, 0.17, 0.2683], ["O", 0.989, 0.6737, 0.4041], ["O", 0.1374, 0.8064, 0.1673], ["O", 0.254, 0.2582, 0.1047], ["O", 0.5678, 0.4092, 0.8698], ["Dy", 0.0056, 0.9658, 0.2203], ["O", 0.8927, 0.1283, 0.4182], ["O", 0.8879, 0.6271, 0.9073], ["O", 0.5062, 0.8467, 0.7222], ["O", 0.2944, 0.9584, 0.6609], ["O", 0.5905, 0.4575, 0.1122], ["O", 0.7029, 0.8462, 0.8483], ["O", 0.9639, 0.5346, 0.6555], ["Hf", 0.4836, 0.5091, 0.7298], ["O", 0.9067, 0.135, 0.1538], ["O", 0.6353, 0.6875, 0.0154], ["O", 0.0825, 0.9384, 0.4054], ["O", 0.177, 0.2058, 0.6367], ["O", 0.8238, 0.479, 0.09], ["O", 0.6692, 0.1817, 0.4872]]}, "run_times": ["r²SCAN and HSE06 on the channel's crystal in our DFT code (8 atoms): 28 s on 16 vCPUs (AMD EPYC).", "melt, quench and vibrations of the glass with PET-MAD, 6 runs (103 atoms): 875 to 1,876 s each on 4 vCPUs (AMD EPYC, Intel Xeon).", "r²SCAN relaxation of the glass in our DFT code, 6 runs (103 atoms): 170 to 494 s each on 16 vCPUs (AMD EPYC, Intel Xeon).", "levels of the glass in our DFT code, once with HSE06 and twice with dielectric-dependent PBE0, 6 runs (103 atoms): 437 to 1,045 s each on 16 vCPUs (AMD EPYC, Intel Xeon).", "melt and quench of the insulator on the channel with PET-MAD, 10 runs (230 atoms): 930 to 1,713 s each on 16 vCPUs (AMD EPYC, Intel Xeon).", "r²SCAN relaxation of the stack in our DFT code, 10 runs (230 atoms): 252 to 685 s each on 16 vCPUs (AMD EPYC, Intel Xeon)."]}